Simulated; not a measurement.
{"material": "amorphous SiO₂/largely crystalline HfO₂ with an oxide layer of 50% Ba and 50% Dy", "family": "dipole layers between amorphous silica and largely crystalline hafnia", "design": {"dopant": "Dy", "codopant": "Ba", "share": 50}, "added_cations_1e14_per_cm2": {"Ba": 3.63, "Dy": 3.63}, "method": "Learned potentials made this structure. NEP89 quenched the two films, and PET-MAD relaxed them, and then, with every mass set to 25 u, melted the middle of the stack at 5000 K, held it at 3200 K for 4.5 ps, cooled it to 1400 K in 9 ps and then to 100 K, and relaxed it. r²SCAN in our DFT code at 500 eV (PAW, Γ point, dipole correction) then relaxed it for up to 12 steps, towards 0.12 eV/Å. Atoms tagged 0 stayed where the potentials put them, and those tagged 2 moved as one body. The undoped stacks' and crystalline oxides' values were calculated beforehand in our DFT code, with the same PAW files. A threshold shift is the vacuum step of a blank, which is the same stack with a layer of HfO₂, less this stack's. The learned potential is poor for open 4f shells, so it melted Y in place of Dy, and only the DFT relaxation tells the two apart. There Dy is trivalent, with its 4f electrons held in the core, so their levels are left out of the gap.", "check_against_measurements": "This method missed its check: for six elements, differences between mean shifts were 0.32 V off, where 0.25 was allowed and predicting no change gives 0.44. That supports a large change's direction, and not its size. The other quantities are unchecked. No measured shift was compared for Ba. Measured with Dy alone, in other stacks: about −0.25 V from a 1 nm cap, of which an unknown share reached the interface (Van Elshocht et al., Journal of Vacuum Science and Technology B 27, 209, 2009).", "limits": "There is no silicon channel, gate metal or fixed charge, and the layer was put at the interface by hand. The potentials have no explicit long-range electrostatics. PET-MAD's energies favour large dipoles more than r²SCAN's do, so it probably exaggerates differences between layers. The slab's free faces can set its gap. The melt's height is fixed by an assumed volume for each oxide, which the added thickness mostly repeats.", "note": "This is one small glass. Its step scatters from glass to glass by 0.6 to 1.2 V, depending on the layer, so only the mean of many is a prediction. A state's shares are as our DFT code divides it among the atoms, and another division would give other shares.", "caution": "Some of these results are doubtful; see the notes after them.", "zero_of_the_shifts": "The blank only adds HfO₂ to HfO₂, which should shift nothing, yet its vacuum step lies 0.26 ± 0.05 V from that of the stack with no layer, for an unknown cause. So the zero of these shifts is unsure by about that much, and those from the blank were mostly more negative than the measured ones.", "threshold_shift_of_all_cells_V": {"mean": -0.98, "standard_error": 0.08, "cells": 128, "mean_from_the_stack_with_no_layer": -0.715}, "r2SCAN": {"vacuum_step_hafnia_less_silica_eV": 0.226, "slab_gap_eV": 3.882, "highest_filled_state_shares": {"Si": 0.0, "O": 0.94, "Hf": 0.02, "Dy": 0.02, "Ba": 0.03}, "lowest_empty_state_shares": {"Si": 0.27, "O": 0.69, "Hf": 0.01, "Dy": 0.0, "Ba": 0.03}, "threshold_shift_V": -1.492, "largest_force_left_eV_per_angstrom": 0.117, "dopants": {"Ba": {"effective_coordination_number": 5.22, "oxygen_bond_angstrom": 2.739, "share_of_its_oxygens_on_Si": 0.6, "share_of_its_oxygens_on_Hf": 0.45}, "Dy": {"effective_coordination_number": 5.69, "oxygen_bond_angstrom": 2.281, "share_of_its_oxygens_on_Si": 0.21, "share_of_its_oxygens_on_Hf": 0.74}}, "Si_O_Si_bridges": 43, "oxygens_on_one_Si": 10, "O_O_bonds": 0}, "structure_from_the_learned_potentials": {"cell_angstrom": [10.5, 10.5, 29.0], "elements": "Si O Si O O O O O O Si O O Si O O O Si O O O Si O O O Si O O O O O Si O Si Si Si Si Si Si O O O O O Si Si O O O Si O O Si O Si Si O O Si O Si O O O O Si O O O O O Si O O O O Hf O O O O Hf O O Hf O Hf Hf O O O O O Hf O Hf O Hf O Hf Hf Hf O Hf O Hf O Hf O Hf O O Hf O O Hf O Hf O O O O O O Hf Hf Hf Hf O O O O Hf O O O O O O O O O Hf O O O Dy O Dy O Ba O O O Dy O Ba O Dy O Ba Ba O", "tags": "110101100111101110000000111110101111000111001001001010011001101110010001122221121222121211112112111212122211222112112211121112211222222211112212111111111111111111", "positions_angstrom": [[7.489, 0.564, 15.139], [7.138, 2.12, 15.138], [9.562, 9.841, 6.335], [0.393, 5.617, 10.174], [8.583, 8.67, 5.727], [8.59, 4.385, 14.46], [2.518, 1.944, 11.492], [3.155, 3.699, 7.89], [9.185, 4.072, 5.63], [1.809, 6.493, 10.377], [3.819, 9.117, 10.276], [10.424, 1.224, 11.373], [7.82, 7.42, 9.407], [2.905, 9.26, 7.623], [1.655, 7.887, 9.521], [5.88, 10.134, 11.564], [2.54, 9.216, 9.255], [1.441, 1.63, 7.326], [7.373, 2.01, 5.81], [2.531, 6.176, 7.34], [7.741, 3.559, 6.261], [5.068, 5.57, 7.62], [2.299, 7.861, 5.4], [6.284, 1.317, 8.081], [1.338, 1.449, 10.519], [1.181, 2.733, 9.56], [8.105, 5.788, 9.498], [4.966, 2.191, 12.501], [8.499, 10.061, 11.04], [8.574, 0.166, 7.352], [7.195, 9.187, 11.516], [7.752, 3.458, 7.917], [4.446, 9.345, 11.779], [7.142, 2.402, 8.974], [6.388, 2.667, 11.839], [8.814, 1.148, 11.051], [7.122, 0.737, 6.825], [2.515, 6.272, 5.722], [0.587, 4.054, 7.346], [3.498, 10.369, 12.627], [8.912, 0.024, 14.624], [3.128, 5.637, 9.729], [2.121, 0.061, 5.422], [1.067, 1.28, 5.757], [7.834, 5.05, 13.241], [4.037, 5.784, 5.246], [10.129, 0.573, 5.422], [1.693, 0.044, 9.772], [3.575, 5.255, 8.174], [0.416, 9.106, 6.847], [6.197, 2.847, 10.216], [7.108, 8.424, 6.426], [6.774, 6.169, 13.77], [5.492, 5.781, 6.059], [1.964, 9.177, 6.297], [9.269, 7.676, 10.251], [7.686, 8.576, 12.914], [1.657, 3.068, 8.062], [7.347, 8.009, 7.985], [3.459, 1.5, 12.737], [6.754, 8.035, 10.45], [6.373, 9.893, 6.267], [8.906, 5.614, 12.065], [1.982, 6.782, 11.929], [9.378, 6.028, 10.559], [0.985, 2.749, 5.048], [1.237, 5.369, 5.174], [8.513, 1.811, 9.63], [6.233, 7.219, 5.793], [6.572, 4.59, 5.733], [0.334, 4.105, 5.745], [6.699, 4.119, 12.451], [9.141, 5.35, 17.331], [2.425, 8.205, 22.132], [0.662, 3.272, 23.947], [4.174, 7.092, 22.418], [5.92, 5.685, 21.933], [0.668, 2.532, 20.224], [4.316, 2.083, 20.213], [7.678, 0.465, 23.884], [5.866, 8.874, 20.099], [4.17, 3.276, 23.945], [0.669, 0.463, 23.89], [4.168, 1.841, 22.42], [7.582, 4.745, 19.616], [0.674, 7.089, 22.425], [9.448, 3.583, 19.871], [7.666, 3.275, 23.943], [7.681, 7.438, 20.29], [4.089, 10.455, 16.848], [7.646, 9.935, 20.185], [4.025, 4.925, 15.38], [9.416, 4.424, 23.52], [4.652, 7.962, 15.811], [5.798, 3.509, 19.732], [2.412, 0.428, 21.935], [7.78, 0.951, 18.754], [0.392, 4.963, 19.461], [3.721, 0.613, 18.805], [2.416, 4.424, 23.52], [2.154, 3.697, 19.174], [5.918, 2.956, 22.125], [5.846, 9.357, 16.866], [4.167, 5.716, 23.886], [0.664, 1.838, 22.418], [4.18, 8.524, 23.947], [7.641, 6.377, 18.41], [0.652, 7.869, 20.35], [5.919, 4.426, 23.514], [7.674, 8.524, 23.945], [5.925, 8.208, 22.123], [0.489, 6.142, 17.664], [1.735, 4.576, 17.365], [9.417, 5.684, 21.939], [9.336, 8.811, 19.957], [6.161, 10.138, 14.789], [9.427, 9.677, 23.516], [9.428, 8.206, 22.131], [9.515, 10.267, 18.537], [7.435, 8.137, 15.968], [5.803, 10.471, 18.671], [0.679, 8.521, 23.952], [0.561, 7.495, 16.164], [6.284, 7.988, 14.301], [2.575, 8.256, 19.848], [7.669, 1.84, 22.414], [5.927, 9.674, 23.515], [6.304, 2.555, 18.094], [4.291, 7.277, 20.342], [5.922, 0.432, 21.933], [7.665, 5.717, 23.892], [7.674, 7.092, 22.419], [4.171, 0.465, 23.888], [2.415, 2.952, 22.135], [9.423, 0.431, 21.928], [2.41, 5.68, 21.937], [2.178, 9.767, 18.539], [7.687, 2.242, 20.339], [4.122, 4.468, 19.034], [6.024, 7.87, 18.301], [0.668, 5.713, 23.897], [2.426, 9.674, 23.52], [7.556, 0.169, 16.796], [9.416, 2.959, 22.127], [4.79, 8.085, 12.733], [2.414, 8.896, 16.496], [0.883, 10.128, 15.722], [9.517, 9.176, 16.528], [6.399, 5.321, 17.215], [4.603, 2.531, 15.847], [9.344, 7.641, 18.314], [2.561, 2.119, 18.027], [9.079, 2.598, 18.11], [7.834, 3.799, 16.492], [7.754, 1.793, 12.11], [10.389, 8.924, 12.92], [2.456, 7.157, 18.105], [4.265, 5.93, 17.167], [2.838, 2.017, 14.096], [0.844, 2.083, 15.881], [4.014, 5.457, 12.967], [4.008, 9.707, 20.252]]}, "structure_after_r2SCAN": {"cell_angstrom": [10.5, 10.5, 29.0], "elements": "Si O Si O O O O O O Si O O Si O O O Si O O O Si O O O Si O O O O O Si O Si Si Si Si Si Si O O O O O Si Si O O O Si O O Si O Si Si O O Si O Si O O O O Si O O O O O Si O O O O Hf O O O O Hf O O Hf O Hf Hf O O O O O Hf O Hf O Hf O Hf Hf Hf O Hf O Hf O Hf O Hf O O Hf O O Hf O Hf O O O O O O Hf Hf Hf Hf O O O O Hf O O O O O O O O O Hf O O O Dy O Dy O Ba O O O Dy O Ba O Dy O Ba Ba O", "tags": "110101100111101110000000111110101111000111001001001010011001101110010001122221121222121211112112111212122211222112112211121112211222222211112212111111111111111111", "positions_angstrom": [[7.787, 0.705, 14.86], [7.387, 2.248, 14.896], [9.562, 9.841, 6.335], [0.546, 5.608, 10.054], [8.583, 8.67, 5.727], [8.909, 4.438, 14.279], [2.639, 1.947, 11.469], [3.155, 3.699, 7.89], [9.185, 4.072, 5.63], [1.904, 6.518, 10.355], [3.941, 9.125, 10.211], [10.521, 1.225, 11.331], [7.916, 7.369, 9.342], [2.905, 9.26, 7.623], [1.74, 7.914, 9.522], [6.059, 10.137, 11.4], [2.622, 9.237, 9.256], [1.441, 1.63, 7.326], [7.373, 2.01, 5.81], [2.531, 6.176, 7.34], [7.741, 3.559, 6.261], [5.068, 5.57, 7.62], [2.299, 7.861, 5.4], [6.284, 1.317, 8.081], [1.44, 1.462, 10.521], [1.239, 2.746, 9.569], [8.228, 5.746, 9.372], [5.114, 2.199, 12.494], [8.628, 10.041, 10.789], [8.574, 0.166, 7.352], [7.377, 9.18, 11.391], [7.752, 3.458, 7.917], [4.634, 9.368, 11.686], [7.184, 2.384, 8.972], [6.537, 2.639, 11.828], [8.927, 1.113, 10.965], [7.122, 0.737, 6.825], [2.515, 6.272, 5.722], [0.587, 4.054, 7.346], [3.688, 10.38, 12.55], [9.21, 0.175, 14.342], [3.226, 5.665, 9.724], [2.121, 0.061, 5.422], [1.067, 1.28, 5.757], [8.065, 5.056, 13.102], [4.037, 5.784, 5.246], [10.129, 0.573, 5.422], [1.797, 0.066, 9.765], [3.575, 5.255, 8.174], [0.416, 9.106, 6.847], [6.266, 2.83, 10.218], [7.108, 8.424, 6.426], [7.031, 6.199, 13.606], [5.492, 5.781, 6.059], [1.964, 9.177, 6.297], [9.401, 7.65, 10.066], [7.941, 8.632, 12.776], [1.657, 3.068, 8.062], [7.347, 8.009, 7.985], [3.608, 1.504, 12.703], [6.892, 7.94, 10.441], [6.373, 9.893, 6.267], [9.085, 5.59, 11.893], [2.074, 6.813, 11.899], [9.525, 6.016, 10.402], [0.985, 2.749, 5.048], [1.237, 5.369, 5.174], [8.596, 1.845, 9.577], [6.233, 7.219, 5.793], [6.572, 4.59, 5.733], [0.334, 4.105, 5.745], [6.908, 4.093, 12.388], [9.488, 5.524, 17.014], [2.807, 8.36, 21.804], [1.044, 3.427, 23.619], [4.556, 7.246, 22.09], [6.301, 5.84, 21.604], [1.034, 2.708, 19.906], [4.699, 2.255, 19.913], [8.06, 0.62, 23.555], [6.236, 9.069, 19.81], [4.552, 3.431, 23.617], [1.05, 0.618, 23.561], [4.549, 1.995, 22.092], [7.96, 4.914, 19.27], [1.056, 7.244, 22.097], [9.816, 3.772, 19.594], [8.047, 3.429, 23.614], [8.072, 7.605, 19.967], [4.42, 10.637, 16.578], [8.027, 10.106, 19.872], [4.34, 5.123, 15.124], [9.798, 4.579, 23.192], [4.974, 8.114, 15.62], [6.171, 3.696, 19.457], [2.794, 0.583, 21.607], [8.143, 1.122, 18.462], [0.748, 5.142, 19.154], [4.067, 0.793, 18.533], [2.798, 4.578, 23.192], [2.514, 3.894, 18.899], [6.299, 3.111, 21.797], [6.168, 9.558, 16.613], [4.548, 5.87, 23.558], [1.046, 1.993, 22.09], [4.562, 8.678, 23.618], [8.002, 6.582, 18.079], [1.025, 8.033, 20.03], [6.301, 4.58, 23.186], [8.055, 8.679, 23.616], [6.306, 8.363, 21.795], [0.834, 6.308, 17.339], [2.119, 4.759, 17.083], [9.799, 5.839, 21.611], [9.718, 8.982, 19.656], [6.486, 10.223, 14.548], [9.809, 9.831, 23.188], [9.809, 8.361, 21.803], [9.893, 10.445, 18.223], [7.787, 8.231, 15.757], [6.158, 10.68, 18.394], [1.06, 8.676, 23.624], [0.884, 7.637, 15.814], [6.573, 8.016, 14.169], [2.94, 8.432, 19.543], [8.051, 1.995, 22.086], [6.308, 9.828, 23.187], [6.664, 2.733, 17.812], [4.66, 7.448, 20.003], [6.303, 0.586, 21.604], [8.047, 5.872, 23.564], [8.055, 7.246, 22.091], [4.552, 0.62, 23.56], [2.797, 3.107, 21.807], [9.804, 0.586, 21.6], [2.792, 5.835, 21.608], [2.517, 9.952, 18.248], [8.061, 2.42, 20.028], [4.489, 4.64, 18.753], [6.397, 8.073, 18.021], [1.05, 5.868, 23.569], [2.807, 9.829, 23.192], [7.904, 0.316, 16.516], [9.798, 3.113, 21.798], [5.002, 8.109, 12.619], [2.753, 9.076, 16.207], [1.175, 10.225, 15.381], [9.834, 9.33, 16.27], [6.72, 5.507, 16.934], [4.884, 2.737, 15.632], [9.74, 7.815, 18.01], [2.924, 2.309, 17.761], [9.447, 2.763, 17.817], [8.133, 3.931, 16.307], [7.866, 1.707, 12.047], [10.722, 8.932, 12.939], [2.774, 7.356, 17.786], [4.582, 6.116, 16.932], [3.007, 2.021, 14.061], [1.035, 2.194, 15.814], [4.255, 5.543, 12.757], [4.376, 9.878, 19.954]]}, "notes_on_the_results": {"known_limit": "Where our DFT code holds a lanthanide's 4f shell in the core, it uses pslibrary's PAW files with an added f projector. That projector was set by agreement with VASP, so a repeat in VASP isn't wholly independent. "}, "run_times": ["melt and quench of 2 cells with the learned potential PET-MAD, 64 runs (162 atoms): 2,044 to 5,319 s each on 4 vCPUs (AMD EPYC, Intel Xeon).", "r²SCAN relaxation in our DFT code, 128 runs (162 atoms): 120 to 1,355 s each on 16 vCPUs (AMD EPYC, Intel Xeon).", "HSE06 single point in our DFT code, 4 runs (162 atoms): 487 to 841 s each on 16 vCPUs (AMD EPYC)."]}